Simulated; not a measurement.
{"formula": "Pd5AlI2", "space_group": "I4/mmm", "property": "optical response and colour of a metal", "method": {"name": "r²SCAN+rVV10", "program": "dft", "known_error": "In our tests on 21 metals, its reflectance near 633 nm missed the measured one by 4 percentage points in the median, but by 19 to 28 in copper, TiN and AuAl₂, and in an earlier test by 38 in VN."}, "notes": ["The spectrum is that of independent particles, without local fields or spin–orbit coupling. The free electrons' damping isn't calculated, but taken as 0.1 eV. The transitions between bands are smeared by 0.1 eV, and their lifetimes, which would smooth peaks and dips, are left out.", "A reflectance is a flat surface's at normal incidence, and the colour is that of its mirror reflection in daylight. They and ε are means over polarisations. The film is free-standing and has that mean ε, and the sunlight is AM1.5G. The sphere is far smaller than the wavelength, and a value for a range is a mean over photon energy.", "Local fields would change ε most for light polarised perpendicular to its layers.", "The lowest plasmon is taken as the first energy at which ε₁ rises through zero with an ε₂ under 2, or under 5 if that zero is sharp. The strongest peak of energy loss can lie far higher. Over 8 eV ε₁ often grazes zero, so the plasmon can be many eV wide, and another zero could have counted. Its energy hasn't been tested against measurement."], "values": {"unscreened_plasma_energy_of_free_electrons_eV": 2.27, "least_unscreened_plasma_energy_over_polarisations_eV": 1.29, "polarisation_of_plasmon_and_onset": "across c", "lowest_plasmon_eV": 15.25, "interband_onset_eV": null, "reflectance_percent": {"450 nm": 48, "550 nm": 56, "633 nm": 56, "650 nm": 56}, "permittivity_at_633_nm": {"ε1": 3.5, "ε2": 25}, "interband_ε2": {"0.5 eV": 30, "0.75 eV": 11, "1 eV": 9.7, "1.25 eV": 14, "1.5 eV": 17, "2 eV": 24, "3 eV": 9.5, "5 eV": 5.5}, "colour_CIELAB": {"L*": 79, "a*": -1, "b*": 7, "C*": 7}, "sunlight_absorbed_by_an_opaque_piece_percent": 51, "daylight_through_a_10_nm_film_percent": 24, "width_of_hyperbolic_range_eV": 0.0, "absorption_of_a_small_sphere_in_water_um2_per_um3": {"400 to 700 nm": 20, "700 to 1350 nm": 3.6}, "mean_interband_ε2_from_800_to_2500_nm": 14}, "structure": {"cell": {"a": 4.039, "c": 19.863}, "sites": [["Pd", "2a", 0, 0, 0], ["Pd", "8g", 0, 0.5, 0.0876], ["Al", "2b", 0, 0, 0.5], ["I", "4e", 0, 0, 0.1817]], "relaxed_in": "r²SCAN+rVV10", "starting_structure": "a measured one from the Crystallography Open Database"}, "ground_state": {"method": "r²SCAN+rVV10", "program": "dft", "energy_above_hull_meV_per_atom": 6, "magnetic_order": "none"}, "notes_on_the_results": {"notes": ["The free electrons' plasma energy is 2.27 eV (2.6 across c and 1.3 along c). The plasmon is given for light polarised across c, where the crystal conducts best. That polarisation's ε₁ first rises through zero at 0.75 eV, but with an ε₂ of 12 that is too damped to count as a plasmon. The lowest zero that is sharp, or has little loss, is the plasmon at 15.25 eV. By axis, the lowest plasmons are: none under 8 eV (a zero at 0.75 eV is too damped) across c and 3.91 eV (a zero at 0.15 eV is too damped) along c.", "Up to 8 eV, the mean ε₂ of the transitions between bands has local peaks of 26 at 1.8 eV and 5.9 at 5.6 eV. For light polarised across c, the ε₂ of the transitions between bands is already over 1 at 0.3 eV, the lowest energy that is looked at, so no onset is given. A clear window, in which it stays under 1 just above the plasmon, is looked for only where the plasmon lies under 5 eV.", "At 633 nm, by axis, ε is −0.95 + 23i across c and 12 + 28i along c. Depending on the polarisation, it reflects 57% across c and 54% along c, a contrast of 2 points by the unrounded values.", "Between 0.5 and 5 eV, a small sphere of it in water absorbs with its most prominent peak at 3.62 eV, where its cross-section for each volume is 69 μm² per μm³ and ε is −2.8 + 4.0i for the polarisation that absorbs most. The sphere's plasmon needs ε₁ near −3.5 and a small ε₂.", "From 1.91 eV to 2.63 eV, ε₁ is negative for one polarisation and positive for another, and that is the widest of several such stretches. But to count as hyperbolic it has to be larger in size than ε₂ in both, and no such range is 0.05 eV wide. Within that stretch it comes nearest at 2.44 eV, where ε is −4.7 + 12i across c and 4.2 + 17i along c."]}, "run_times": {"this_property": ["r²SCAN+rVV10 single point with independent-particle optics (8 atoms, 512 k-points, 72 empty bands): 22 min on 4 vCPUs (AMD EPYC)."]}}